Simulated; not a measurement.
{"fragment": "cyclo[CH(SiH2)CHCHCHCH]", "formula": "SiC5H7", "face": "Mo₃Si(110)", "about": "Part of a network of reactions for the thermal atomic layer deposition of Mo3Si on itself. The slab was cut from the crystal at rev-vdW-DF2's lattice (a = 4.891 Å), and is 6.7 Å thick, with its lowest 44% of atoms held and Si outermost. In rev-vdW-DF2 it had the lowest surface energy of 15 endings of 5 low-index faces that aren't polar, each in its smallest cell, at chemical potentials midway between those of the film's equilibria with its two neighbouring solids. In rev-vdW-DF2's tests of this slab with Cl, CO and an adatom, a finer k-mesh than the energies' moved an energy of adsorption by up to 0.008 eV (0.5%), a wider cell (where the site was the same) by 0.005 eV (0.3%), and more held layers by 0.05 eV (3.1%), where the percentages are of those energies' mean size.", "method": "Plane-wave PAW DFT. rev-vdW-DF2 made the structures and vibrations, from starts that learned potentials proposed, and r²SCAN+rVV10, optB88-vdW and RPBE are single points on those structures. optB88-vdW is close kin to rev-vdW-DF2, so their agreement shows little, and RPBE has no dispersion, so it binds large fragments too weakly. A star marks what is adsorbed. Each fragment is alone in its cell on a clean face, where a film that grows is crowded and rough. Energies are electronic, with no zero-point energy unless they say so. The slab is Mo48Si24, with its lowest 32 atoms held, in a cell of 1.35 nm² by 25 Å, with a dipole correction. Its k-mesh is 2×2 shifted for structures and 3×3 shifted for energies, which are extrapolated from a Gaussian smearing of 0.2 eV. Each energy had a search for lower electronic states. rev-vdW-DF2's also tested for a magnet, and the other methods have spin only where it found one. Free molecules and solids were relaxed in rev-vdW-DF2 too, in cells and meshes of their own, and each method has one cutoff for them and the slab. Atoms count as bonded within 1.22 times the sum of their covalent radii plus 0.1 Å, and hollows of different stacking aren't told apart. Wavenumbers are with the slab held still, so by the reduced mass the stretch of a bond to one of its atoms is too low, by up to about half where that atom is much the lighter.", "search": "The learned potential PET-MAD relaxed 112 starts, which were made by docking it at random sites. It then tried 96 changes to the lowest. Another learned potential relaxed 144 more starts. DFT relaxed 5 of the proposed structures.", "known_errors": ["Against 9 binding energies of H, O and small molecules on Ru, Rh and Ir, derived from measurements, the mean absolute error was 0.33 eV (29% of the mean size) in rev-vdW-DF2, 0.49 (43%) in r²SCAN+rVV10, 0.33 (29%) in optB88-vdW and 0.29 (25%) in RPBE. In rev-vdW-DF2, all of them were too strong. RPBE's error is mostly that of NH₃ and two alkanes, which it binds too weakly or not at all. In rev-vdW-DF2, 7 differences between them of over 0.2 eV (0.61 on average) were 25% off, and 100% had the right sign. So rev-vdW-DF2 missed our pass mark (0.2 eV and 25%, with differences under 50% off and 85% right in sign). Trends between faces are barely tested. No measured case had a halogen, a precursor or a large ligand, or was on Mo or a compound.", "A random 75 early fragments were searched again, about three times as hard and from another seed. In rev-vdW-DF2 that found a state over 0.1 eV lower (3% of a mean formation energy) in 6 of them, by at most 0.8 eV. The larger ones among them had had about 50 to 65 starts on PET-MAD, where later ones have 112."], "first_starts_that_became_something_else_on_PET-MAD": {"[CH]1[CH][CH]2[SiH2][CH]2[CH]1*": 10, "cyclo[CCHCH(SiH2)CHCH]* + H*": 2, "(Cp)* + SiH* + H*": 2, "cyclo[C(SiH2)CHCHCHCH]* + H*": 1, "others": 3}, "formation_energy_eV": {"reaction": "SiH4(g) + 5 CH4(g) → cyclo[CH(SiH2)CHCHCHCH]* + 8.5 H2(g)", "rev-vdW-DF2": 4.22, "r²SCAN+rVV10": 4.94, "optB88-vdW": 4.32, "RPBE": 6.15, "range": "1.93 eV, 39% of their mean size (0.72 eV without RPBE)", "signs": "agree"}, "in_rev-vdW-DF2": {"bonded": "Si to 2 Mo and 2 Si; H to 1 Mo; C to 1 Mo; C to 1 Mo and 1 Si", "bonds_to_the_slab_Å": {"Si1–Mo(s)": [2.54, 2.75], "Si1–Si(s)": [2.69, 2.82], "H3–Mo(s)": [1.86], "C10–Mo(s)": [2.26], "C12–Si(s)": [2.06], "C12–Mo(s)": [2.67]}, "own_bonds_Å": {"Si1–H2": 1.51, "Si1–H3": 1.69, "Si1–C4": 1.95, "C4–C6": 1.49, "C6–C8": 1.35, "C8–C10": 1.47, "C4–C12": 1.53, "C10–C12": 1.5}, "bader_charge_e": -0.79, "bader_charges_e": {"Si1": 1.54, "C4": -0.56, "C6": -0.04, "C8": -0.03, "C10": -0.2, "C12": -0.48}, "work_function_eV": {"clean": 4.7, "with_it": 4.37}, "d_band_centre_of_the_bonded_atoms_when_clean_eV": -0.28, "largest_move_of_a_slab_atom_Å": 0.24, "wavenumbers_cm-1": "90 104 144 170 230 243 266 319 414 549 555 623 634 719 734 756 796 827 892 903 941 967 988 1016 1033 1089 1163 1196 1230 1257 1327 1406 1536 2044 2917 2947 3014 3090 3111", "poses_and_their_eV_above_it_on_the_structures_mesh": [["Si to 2 Mo and 2 Si; H to 1 Mo; C to 1 Mo; C to 1 Mo and 1 Si", 0.0], ["Si to 2 Mo and 2 Si; H to 1 Mo; C to 1 Mo; C to 1 Mo and 1 Si", 0.09], ["Si to 2 Mo and 2 Si; H to 1 Mo (×2)", 0.31]], "structure_Å": "Si1 0.00 0.00 1.64; H2 1.06 0.23 2.69; H3 0.45 -1.62 1.44; C4 -1.65 -0.15 2.65; H5 -1.47 -0.96 3.39; C6 -2.02 1.16 3.25; H7 -1.36 1.72 3.92; C8 -3.21 1.59 2.78; H9 -3.69 2.54 3.04; C10 -3.81 0.63 1.85; H11 -4.86 0.36 2.00; C12 -2.84 -0.51 1.75; H13 -3.31 -1.49 1.92; Mo(s) 0.42 -1.79 -0.41; Mo(s) -0.35 1.21 -0.56; Si(s) -1.99 -1.07 -0.04; Si(s) 2.05 0.35 -0.06; Mo(s) -3.59 0.91 -0.39"}, "run_times": ["a search for a fragment's poses with the learned potential PET-MAD (85 atoms): 830 s on 16 vCPUs (AMD EPYC).", "relaxations with a learned potential, and not DFT (85 atoms): 26 s on one shared H100.", "rev-vdW-DF2 relaxation of a slab, 6 runs (72 to 85 atoms): 31 to 323 s each on 16 vCPUs (AMD EPYC, Intel Xeon).", "rev-vdW-DF2 single point on a slab, with a search for lower electronic states, 3 runs (72 to 85 atoms): 15 to 852 s each on 16 vCPUs (AMD EPYC, Intel Xeon).", "r²SCAN+rVV10 single point on a slab, with a search for lower electronic states, 2 runs (72 to 85 atoms): 108 to 500 s each on 16 vCPUs (AMD EPYC, Intel Xeon).", "optB88-vdW single point on a slab, with a search for lower electronic states, 2 runs (72 to 85 atoms): 43 to 99 s each on 16 vCPUs (AMD EPYC).", "RPBE single point on a slab, with a search for lower electronic states, 2 runs (72 to 85 atoms): 35 to 72 s each on 16 vCPUs (AMD EPYC).", "rev-vdW-DF2 force constants of an adsorbate by finite differences in the DFT code, 3 runs (85 atoms): 601 to 3,185 s each on 16 vCPUs (Intel Xeon)."]}